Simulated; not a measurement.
{"material": "Zn0.67Mg0.33O with Sr on 4.17% of the cation sites, stress-free", "series": ["Zn0.67Mg0.33O with 2 X on cation sites, in a cell of 48 formula units, stress-free: the element X changes", "Zn0.67Mg0.33O with n Sr on cation sites, in a cell of 48 formula units, stress-free: the number n changes"], "method": "Plane-wave PAW DFT in our DFT code, with static nuclei, in a neutral periodic cell of 48 formula units, Zn30Mg16Sr2O48. Structures were searched with the learned potential PET-MAD, which also proposed the steps, and relaxed on r²SCAN+rVV10's forces at the k-point (¼, ¼, ¼). Values in r²SCAN, PBEsol and LDA are each relaxed again in that functional, on its own lattice, and HSE06's are single points on the r²SCAN+rVV10 structures. Energies, gaps and charges are taken on four k-points that include Γ, after a search for lower electronic states, which also tries spin in the main method, and in the others if the gap is narrow. A gap is between the last filled and the first empty level there, a defect's included. The smooth cutoff is centred at 570 eV, or 510 eV in HSE06. The cell's size and c/a are free, and it keeps its hexagonal shape. The cations are in one fixed quasi-random arrangement. Coordinations are Hoppe's effective ones, with their weighted bond lengths. The dopants' and vacancies' sites aren't searched again in the reversed state, so it can differ in energy. Uniform reversal is a climbing elastic band on which the columns of atoms along c are held in step. The atoms are otherwise free. A barrier is its top over the starting state. That top wasn't tested for a second unstable direction, so a lower way may lie beside it. The polarisation is half the charge that a reversal moves along c, by Berry phases. Those phases, and the images' and the reversed state's energies, are at (¼, ¼, ¼). The steepest slope is the field along c at which the band's own path would run downhill throughout. Nothing is relaxed in a field, so it only estimates the intrinsic coercive field. Real films switch by nuclei and moving walls, at lower fields. The free path holds no atoms, and its barrier depends on the cell's size. It was searched with PET-MAD, on which its way between the saddles rests. The other methods have only the saddle that is highest in the main one.", "known_errors": ["The checks against measurements give mean differences, for r²SCAN+rVV10 unless another method is named. Our marks were set beforehand. A value's is in brackets, and changes between compositions or stresses have to be within 50% of their size, with 80% going the right way.", "The polarisation, against the remanent one of AlScN, AlBN, AlYN, AlGdN, GaScN and ZnMgO films: 7% off on 15 values (mark 10%); the changes are 37% off; 6 of 6 go the right way. This met our marks.", "The steepest slope of a uniform reversal's energy against its polarisation, in stress-free cells, against alloy films' coercive fields: 4.0 times as large on 9 values (mark 50%). This missed our marks. In clamped AlScN it's 6 times. Films switch by nuclei and moving walls.", "That slope's relative changes, against those of coercive fields: the changes are 39% off; 12 of 14 go the right way. This met our marks.", "Barriers have no measured values. Other dopants weren't checked, nor the effects of vacancies.", "VASP's r²SCAN+rVV10 differs by 1% on 6 barriers (of 228 meV per formula unit on average).", "In undoped crystals, on 24 barriers (of 409 meV per formula unit on average), the differences from the RPA are 3% for r²SCAN+rVV10, 4% for r²SCAN, 8% for PBEsol, 4% for LDA and 2% for HSE06.", "The free path is searched twice, the second time harder, and the lower sound one is kept. ", "Our DFT code warns that the Berry phases' mesh is coarse, but 2×2×4 k-points changed 7 polarisations by 0.2% at most.", "Another quasi-random arrangement of the dopants changed 12 uniform barriers by 4% on average, and 19 meV per formula unit at most."], "starting_state": {"r²SCAN+rVV10": {"a_A": 3.272, "c_A": 5.175, "c_over_a": 1.582, "mean_u": 0.3853, "least_and_most_buckling_of_a_column_A": [0.38, 0.64], "volume_per_cation_site_A3": 23.99, "by_element": {"Zn": {"coordination": 4.0, "bond_A": 1.975, "bader_charge_e": 1.27}, "Mg": {"coordination": 4.0, "bond_A": 1.966, "bader_charge_e": 1.73}, "Sr": {"coordination": 4.1, "bond_A": 2.318, "bader_charge_e": 1.53}, "O": {"coordination": 3.9, "bond_A": 1.975, "bader_charge_e": -1.44}}}, "gap_eV": {"r²SCAN+rVV10": 2.11, "HSE06": 3.39}}, "uniform_reversal": {"by the layered hexagonal structure": {"motion": "Each buckled layer flattens, and buckles the other way.", "barrier_meV_per_formula_unit": {"r²SCAN+rVV10": 60.0, "r²SCAN": 69.2, "PBEsol": 66.3, "LDA": 63.1, "HSE06": 79.3}, "polarisation_uC_per_cm2": {"r²SCAN+rVV10": 79.6, "r²SCAN": 79.5, "PBEsol": 79.8, "LDA": 81.8}, "steepest_slope_as_a_field_there_and_back_MV_per_cm": {"r²SCAN+rVV10": [11.6, 12.4], "r²SCAN": [12.9, 13.8], "PBEsol": [12.0, 12.7], "LDA": [11.9, 12.6]}, "reversed_state's_energy_meV_per_formula_unit": {"r²SCAN+rVV10": 0.9, "r²SCAN": 0.9, "PBEsol": 0.8, "LDA": 0.8}, "r²SCAN+rVV10": {"anions'_mean_travel_against_the_cations_A": 1.189, "effective_charge_of_an_anion_over_that_travel_e": -2.01, "images": {"charge_switched_uC_per_cm2": [0.0, 6.2, 14.4, 25.7, 41.0, 60.6, 81.4, 103.2, 121.3, 135.2, 145.5, 153.1, 159.2], "energy_meV_per_formula_unit": [0.0, 5.3, 19.1, 36.8, 51.4, 57.1, 56.5, 60.1, 53.6, 37.7, 19.9, 6.4, 0.9], "largest_force_left_eV_per_A": 0.04}}, "top": {"r²SCAN+rVV10": {"a_A": 3.439, "c_A": 4.5, "c_over_a": 1.308, "mean_u": 0.5308, "least_and_most_buckling_of_a_column_A": [-0.15, -0.09], "volume_per_cation_site_A3": 23.05, "by_element": {"Zn": {"coordination": 4.2, "bond_A": 2.012, "bader_charge_e": 1.29}, "Mg": {"coordination": 4.5, "bond_A": 2.02, "bader_charge_e": 1.74}, "Sr": {"coordination": 4.9, "bond_A": 2.321, "bader_charge_e": 1.5}, "O": {"coordination": 4.2, "bond_A": 2.02, "bader_charge_e": -1.45}}}, "gap_eV": {"r²SCAN+rVV10": 2.05, "HSE06": 3.3}}}}, "lowest_free_path_found": {"search": "PET-MAD relaxed 10 paths, towards 1 reversed state. The one that was kept, by its r²SCAN+rVV10 top, began as the route by the layered hexagonal structure, taken by single columns. It has 17 high summits in PET-MAD, of which r²SCAN+rVV10 refined 1.", "barrier_meV_per_formula_unit": {"r²SCAN+rVV10": 54.4, "r²SCAN": 50.8, "PBEsol": 49.3, "LDA": 54.7, "HSE06": 47.2}, "r²SCAN+rVV10": {"barrier_eV_per_cell": 2.61, "barrier_over_the_lowest_uniform_one": 0.91, "columns_at_the_top": {"under a fifth of the way": 15, "on their way": 1, "over four fifths of the way": 8}}, "top": {"r²SCAN+rVV10": {"a_A": 3.297, "c_A": 5.175, "c_over_a": 1.569, "mean_u": 0.4641, "least_and_most_buckling_of_a_column_A": [-0.61, 0.64], "volume_per_cation_site_A3": 24.36, "by_element": {"Zn": {"coordination": 3.9, "bond_A": 1.971, "bader_charge_e": 1.27}, "Mg": {"coordination": 4.0, "bond_A": 1.965, "bader_charge_e": 1.74}, "Sr": {"coordination": 4.1, "bond_A": 2.331, "bader_charge_e": 1.53}, "O": {"coordination": 3.8, "bond_A": 1.972, "bader_charge_e": -1.44}}}, "gap_eV": {"r²SCAN+rVV10": 2.11, "HSE06": 3.39}}}, "changes": {"from": "ZnO with Mg on 33.3% of the cation sites, stress-free", "the barrier to uniform reversal by the layered hexagonal structure, in meV per formula unit": {"r²SCAN+rVV10": 8.8, "r²SCAN": 9.4, "PBEsol": 7.0, "LDA": 6.7, "HSE06": 9.3, "methods_agree_on_the_sign": "yes"}, "the barrier on the lowest free path found, in meV per formula unit": {"r²SCAN+rVV10": 3.3, "r²SCAN": -9.0, "PBEsol": -10.0, "LDA": -1.6, "HSE06": -22.8, "methods_agree_on_the_sign": "no", "note": "The two paths differ in kind, as only one has its rows in step at its top."}, "the polarisation that reverses by the layered hexagonal structure, in μC/cm²": {"r²SCAN+rVV10": -2.9, "r²SCAN": -2.7, "PBEsol": -2.8, "LDA": -3.1, "methods_agree_on_the_sign": "yes"}}, "r²SCAN+rVV10_structure_at_the_top_by_the_layered_hexagonal_structure": {"cell_A": [[10.318, 0.0, 0.0], [0.0, 11.914, 0.0], [0.0, 0.0, 9.0]], "fractional_positions": {"Zn": "0.0023 0.9987 0.9636; 0.1678 0.2496 0.9625; 0.0038 0.1642 0.2142; 0.0016 0.9985 0.4650; 0.1698 0.2458 0.4650; 0.0048 0.1604 0.7128; 0.1699 0.4135 0.7070; 0.1719 0.9216 0.2155; 0.0012 0.4955 0.4527; 0.0027 0.6683 0.7150; 0.1705 0.9204 0.7128; 0.3346 0.1677 0.2055; 0.4962 0.4213 0.2071; 0.4988 0.2516 0.4581; 0.3305 0.4987 0.9561; 0.5012 0.7507 0.9647; 0.4979 0.9142 0.2133; 0.4962 0.7520 0.4626; 0.4989 0.9165 0.7140; 0.8323 0.2401 0.9681; 0.6632 0.1667 0.2127; 0.6649 0.9984 0.4581; 0.8328 0.2402 0.4558; 0.6588 0.1596 0.7128; 0.6627 0.5056 0.9690; 0.8315 0.9254 0.2102; 0.6606 0.4993 0.4552; 0.8266 0.7562 0.4731; 0.6612 0.6730 0.7072; 0.8317 0.9227 0.7178", "Mg": "0.1739 0.4091 0.2205; 0.0069 0.4967 0.9741; 0.1688 0.7539 0.9517; 0.1751 0.7551 0.4785; 0.3337 0.9997 0.9629; 0.5019 0.2513 0.9683; 0.3356 0.0042 0.4650; 0.3370 0.1691 0.7210; 0.4964 0.4157 0.7195; 0.3385 0.6654 0.2115; 0.3359 0.4995 0.4704; 0.3372 0.6645 0.7166; 0.6644 0.9994 0.9693; 0.8288 0.4083 0.2097; 0.8288 0.7541 0.9538; 0.6591 0.6697 0.2194", "Sr": "0.9974 0.6745 0.2217; 0.8306 0.4121 0.7130", "O": "0.0013 0.9978 0.2300; 0.1707 0.2437 0.2323; 0.0017 0.1656 0.4764; 0.1666 0.4146 0.4677; 0.0034 0.9963 0.7296; 0.1662 0.2495 0.7263; 0.0043 0.1652 0.9816; 0.1740 0.4125 0.9911; 0.0019 0.4800 0.2154; 0.1924 0.7624 0.2406; 0.9995 0.6649 0.4916; 0.1697 0.9217 0.4807; 0.0230 0.5063 0.7441; 0.1734 0.7538 0.7218; 0.9994 0.6717 0.9646; 0.1688 0.9174 0.9791; 0.3369 0.0056 0.2306; 0.4974 0.2543 0.2183; 0.3376 0.1687 0.4907; 0.5014 0.4137 0.4869; 0.3357 0.0022 0.7292; 0.5035 0.2512 0.7394; 0.3346 0.1662 0.9674; 0.4965 0.4182 0.9712; 0.3342 0.5016 0.2409; 0.4963 0.7508 0.2287; 0.3362 0.6651 0.4867; 0.4999 0.9176 0.4772; 0.3318 0.4980 0.7173; 0.4978 0.7532 0.7304; 0.3313 0.6644 0.9732; 0.4973 0.9159 0.9812; 0.6624 0.0016 0.2208; 0.8334 0.2415 0.2252; 0.6622 0.1651 0.4736; 0.8312 0.4135 0.4539; 0.6620 0.9967 0.7384; 0.8321 0.2193 0.7318; 0.6636 0.1651 0.9834; 0.8307 0.4131 0.9894; 0.6636 0.5008 0.2223; 0.8065 0.7680 0.2354; 0.6636 0.6653 0.4691; 0.8322 0.9223 0.4858; 0.6434 0.5153 0.7343; 0.8288 0.7523 0.7247; 0.6672 0.6703 0.9895; 0.8342 0.9192 0.9739"}}, "run_times": ["one route's r²SCAN+rVV10 relaxations and elastic bands in our DFT code, with starts and steps from PET-MAD (96 atoms): 578 s on 8 vCPUs (AMD EPYC 9755).", "a search for paths with PET-MAD, and its r²SCAN+rVV10 saddles in our DFT code, 2 runs (96 atoms): 1,642 to 6,176 s each on 16 vCPUs (Intel Xeon 6975P-C, Intel Xeon Platinum 8488C).", "r²SCAN+rVV10 single points in our DFT code, with a search for lower electronic states and Bader charges (96 atoms): 742 s on 8 vCPUs (AMD EPYC 9755).", "the phases, bands and saddle relaxed again in r²SCAN, in our DFT code, with steps from PET-MAD (96 atoms): 569 s on 8 vCPUs (AMD EPYC 9755).", "r²SCAN single points in our DFT code, with a search for lower electronic states (96 atoms): 148 s on 8 vCPUs (AMD EPYC 9755).", "the phases, bands and saddle relaxed again in PBEsol, in our DFT code, with steps from PET-MAD (96 atoms): 290 s on 8 vCPUs (AMD EPYC 9755).", "PBEsol single points in our DFT code, with a search for lower electronic states (96 atoms): 99 s on 8 vCPUs (AMD EPYC 9755).", "the phases, bands and saddle relaxed again in LDA, in our DFT code, with steps from PET-MAD (96 atoms): 318 s on 8 vCPUs (AMD EPYC 9755).", "LDA single points in our DFT code, with a search for lower electronic states (96 atoms): 86 s on 8 vCPUs (AMD EPYC 9755).", "HSE06 single points in our DFT code, with a search for lower electronic states (96 atoms): 42 s on one H100.", "r²SCAN+rVV10 single points in our DFT code, with a search for lower electronic states and Berry phases (96 atoms): 231 s on 8 vCPUs (AMD EPYC 9755).", "r²SCAN single points in our DFT code, with a search for lower electronic states and Berry phases (96 atoms): 223 s on 8 vCPUs (AMD EPYC 9755).", "PBEsol single points in our DFT code, with a search for lower electronic states and Berry phases (96 atoms): 154 s on 8 vCPUs (AMD EPYC 9755).", "LDA single points in our DFT code, with a search for lower electronic states and Berry phases (96 atoms): 171 s on 8 vCPUs (AMD EPYC 9755)."]}